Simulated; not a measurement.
{"step": "Cu(hfac)(cod)* → Cu(cod)* + hfac*", "abbreviations": {"cod": "1,5-cyclooctadiene, C8H12", "hfac": "hexafluoroacetylacetonate, C5HO2F6"}, "face": "θ-CuAl₂(101)", "about": "Part of a network of reactions for the thermal atomic layer deposition of CuAl2 on itself. The slab was cut from the crystal at rev-vdW-DF2's lattice (a = 6.044, c = 4.870 Å), and is 6.3 Å thick, with its lowest 42% of atoms held and Al and Cu outermost. In rev-vdW-DF2 its surface energy is 20% above that of the lowest face that was tried, (001), at chemical potentials midway between those of the film's equilibria with its two neighbouring solids. By rev-vdW-DF2's static energies this ending would take up more Al even at the film's Al-poor limit, so a lone fragment here binds to a face that would probably be partly covered. The film is taken to be this form of the crystal, though it may grow in another, or be amorphous.", "method": "Plane-wave PAW DFT in our DFT code. rev-vdW-DF2 made the structures and vibrations, from starts that learned potentials proposed, and r²SCAN+rVV10, optB88-vdW and RPBE are single points on those structures. optB88-vdW is close kin to rev-vdW-DF2, so their agreement shows little, and RPBE has no dispersion, so it binds large fragments too weakly. A star marks what is adsorbed. Each fragment is alone in its cell on a clean face, where a film that grows is crowded and rough. Energies are electronic, with no zero-point energy unless they say so. The slab is Al64Cu32, with its lowest 40 atoms held, in a cell of 1.88 nm² by 25 Å, with a dipole correction. Its k-mesh is 2×2 shifted for structures and 2×2 shifted for energies, which are extrapolated from a Gaussian smearing of 0.2 eV. Each energy had a search for lower electronic states. rev-vdW-DF2's also tested for a magnet, and the other methods have spin only where it found one. Wavenumbers are with the slab held still, so by the reduced mass the stretch of a bond to one of its atoms is too low, by up to about half where that atom is much the lighter. Reactants and products are each at their lowest found, and apart, from runs that aren't among those timed here. For a metal complex that any cycle doses, a whole silane, H2, O2, O3 and N2O, that is only among the forms in which it lands from the gas. Free molecules and solids were relaxed in rev-vdW-DF2 too, in cells and meshes of their own, and each method has one cutoff for them and the slab. Atoms count as bonded within 1.22 times the sum of their covalent radii plus 0.1 Å, and hollows of different stacking aren't told apart.", "search": "The learned potential PET-MAD began 32 scans, and refined the lowest, which it also tried at 24 other places. Another learned potential climbed from 32 copies of the lowest tops. DFT tried 2 of the lowest paths, and a lower one may exist. Moves between sites and conformers are taken to be faster than the step. One calculator jumped between all these structures, which is the likely cause of any warning on its trajectory's energy.", "known_errors": ["Against 15 barriers of small molecules on Ru, Rh, Ir and NiAl, derived from measurements (three are those of functionals that match molecular beams, one of them RPBE), the mean absolute error was 0.41 eV (46% of the mean size) in rev-vdW-DF2, 0.50 (55%) in r²SCAN+rVV10, 0.35 (39%) in optB88-vdW and 0.16 (18%) in RPBE. On average rev-vdW-DF2 put the 7 from the gas 0.56 eV (77%) too low, the 5 splittings on the surface 0.29 eV (31%) too low and the 3 recombinations 0.28 eV (22%) too high. In rev-vdW-DF2, 29 differences between them of over 0.2 eV (0.87 on average) were 58% off, and 86% had the right sign. So rev-vdW-DF2 missed our pass mark (0.2 eV and 25%, with differences under 50% off and 85% right in sign). RPBE met it. Trends between faces are barely tested. No measured case had a halogen, a precursor or a large ligand, or was on Mo or a silicide.", "In all 26 whole reactions that were checked against tabulated enthalpies (of metal halides, carbonyls and RuO₄), all four methods put the way from the gaseous precursor to the film too far uphill, by a mean 1.6 to 1.9 eV a molecule (47% to 57% of the mean size). Their spread doesn't show this error, and how it's shared among the steps is unknown.", "A random 162 steps were searched again on PET-MAD alone, about three times as hard and from another seed. In rev-vdW-DF2 its top was over 0.1 eV lower (about 14% of a typical barrier) in 24, and that much higher in 11. Only 10 of the lower ones were converged saddles that lead to the products, and those were at most 0.5 eV lower.", "As a test of the program alone, VASP made r²SCAN+rVV10 single points on the same structures for 1099 steps of smaller fragments without spin. Its barriers differed from our DFT code's by a mean 0.004 eV (0.6% of their mean size), and by at most 0.03."], "outcome": "The top is a saddle that was converged on DFT's forces, with a negative curvature along its mode. DFT relaxations from its two sides gave the structures before and after it. Those could stop at 0.05 eV/Å, so either may be a shelf and no true minimum.", "reaction_energy_eV": {"rev-vdW-DF2": -0.39, "r²SCAN+rVV10": -0.44, "optB88-vdW": -0.27, "RPBE": -0.19, "range": "0.25 eV, 78% of their mean size (0.17 eV without RPBE)", "signs": "agree"}, "in_rev-vdW-DF2": {"apart": {"Cu(hfac)(cod)*": "Cu to 1 Al; O to 2 Al; O to 1 Al", "Cu(cod)*": "Cu to 5 Al and 1 Cu", "hfac*": "O to 1 Al; C to 1 Cu; C to 1 Al; O to 2 Al; F to 1 Al"}, "along_the_path": {"before": {"eV_against_the_top_on_the_structures_mesh": -0.04, "parting_Cu1–O22_Å": 2.16, "bonded": "Cu to 1 Al and 1 Cu; O to 1 Al; O to 1 Al and 1 Cu"}, "top": {"eV_against_the_top_on_the_structures_mesh": 0.0, "parting_Cu1–O22_Å": 2.67, "bonded": "Cu to 1 Al and 1 Cu; O to 1 Al; O to 1 Al and 1 Cu"}, "after": {"eV_against_the_top_on_the_structures_mesh": -0.33, "parting_Cu1–O22_Å": 4.36, "bonded": "Cu to 2 Al and 1 Cu; O to 1 Al (×2)"}}, "at_the_top": {"bonds_to_the_slab_Å": {"Cu1–Cu(s)": [2.38], "Cu1–Al(s)": [2.5], "O22–Al(s)": [1.89], "O27–Al(s)": [1.86], "O27–Cu(s)": [2.2]}, "own_bonds_Å": {"C2–C4": 1.34, "C4–C6": 1.51, "C6–C9": 1.54, "Cu1–C12": 2.14, "C9–C12": 1.5, "Cu1–C14": 2.17, "C12–C14": 1.38, "C14–C16": 1.51, "C2–C19": 1.5, "C16–C19": 1.53, "O22–C23": 1.33, "C23–C24": 1.39, "C24–C26": 1.39, "C26–O27": 1.33, "C26–C28": 1.5, "C28–F29": 1.36, "C28–F30": 1.35, "C28–F31": 1.37, "C23–C32": 1.51, "C32–F33": 1.36, "C32–F34": 1.36, "C32–F35": 1.37}, "bader_charge_e": -1.59, "bader_charges_e": {"Cu1": 0.07, "C2": -0.07, "C4": -0.06, "C6": 0.05, "C9": 0.05, "C12": -0.1, "C14": -0.1, "C16": 0.05, "C19": 0.04, "O22": -1.3, "C23": 0.62, "C24": -0.0, "C26": 0.61, "O27": -1.31, "C28": 1.7, "F29": -0.65, "F30": -0.63, "F31": -0.63, "C32": 1.7, "F33": -0.63, "F34": -0.64, "F35": -0.63}, "work_function_eV": {"clean": 4.58, "with_it": 4.13}, "d_band_centre_of_the_bonded_atoms_when_clean_eV": -3.3, "moment_of_the_cell_μB": 0.72, "largest_move_of_a_slab_atom_Å": 0.73, "wavenumbers_cm-1": "40i 26 27 34 38 40 49 55 66 69 79 91 94 102 113 136 146 150 150 193 205 222 234 251 260 277 292 309 324 336 362 384 445 456 468 492 500 529 565 575 603 617 629 651 679 696 706 709 762 779 793 817 831 870 881 911 954 974 989 997 1001 1005 1015 1035 1050 1061 1086 1096 1099 1145 1171 1181 1217 1228 1244 1255 1262 1305 1307 1315 1339 1352 1386 1391 1394 1402 1403 1428 1460 1495 1553 1651 2847 2893 2924 2928 2955 2965 2987 2992 2996 2998 3026 3052 3131"}}, "notes": ["Whatever has over nine atoms other than H is in a wider cell than the rest. Each energy is taken against its own cell's clean slab.", "The top's structure and vibrations were found without spin. Its single point has spin, which lowers it by 0.02 eV in rev-vdW-DF2."], "doubts": ["Some of these results are doubtful; see the notes after them."], "notes_on_the_results": {"doubts": ["hfac* moves an atom of the slab by 0.81 Å, so it doesn't simply lie on the face as that was cut.", "On PET-MAD the molecule broke as it landed in 14 of 112 tries, so it probably also has a faster way to split than this one."]}, "run_times": ["a search for a fragment's poses with the learned potential PET-MAD (131 atoms): 1,926 s on 16 vCPUs (AMD EPYC).", "a search for a step's saddles with the learned potential PET-MAD (131 atoms): 2,031 s on 16 vCPUs (Intel Xeon).", "rev-vdW-DF2 search for a saddle and its ends in our DFT code, with the learned potential PET-MAD choosing the steps, 2 runs (131 atoms): 3,119 to 8,065 s each on 16 vCPUs (Intel Xeon).", "rev-vdW-DF2 relaxation of a slab in our DFT code (96 atoms): 142 s on 16 vCPUs (Intel Xeon).", "rev-vdW-DF2 single point on a slab in our DFT code, with a search for lower electronic states, 3 runs (96 to 131 atoms): 40 to 1,256 s each on 16 vCPUs (Intel Xeon).", "r²SCAN+rVV10 single point on a slab in our DFT code, with a search for lower electronic states, 2 runs (96 to 131 atoms): 136 to 340 s each on 16 vCPUs (AMD EPYC, Intel Xeon).", "optB88-vdW single point on a slab in our DFT code, with a search for lower electronic states, 2 runs (96 to 131 atoms): 31 to 663 s each on 16 vCPUs (AMD EPYC, Intel Xeon).", "RPBE single point on a slab in our DFT code, with a search for lower electronic states, 2 runs (96 to 131 atoms): 27 to 164 s each on 16 vCPUs (AMD EPYC).", "searches for saddles and their ends with a learned potential, and not DFT (131 atoms): 52 s on one shared H100.", "rev-vdW-DF2 force constants of an adsorbate by finite differences in our DFT code, 6 runs (131 atoms): 645 to 2,477 s each on 16 vCPUs (AMD EPYC, Intel Xeon)."]}